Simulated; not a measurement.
{"formula": "Y2Pd5Cu5", "space_group": "Pmmm", "property": "Bader charges", "method": {"name": "r²SCAN, with Bader's analysis of the density", "program": "our DFT code", "known_error": "In our tests on over 100 crystals, our DFT code's and VASP's mean charges of an element differed by 0.01 e in the median, and by about 0.3 e at most, in perchlorates, where our DFT code's match a calculation with all the electrons."}, "notes": ["Sites are numbered by element in the order of the structure's list, and are given only where an element's atoms differ by 0.05 e or more.", "A Bader charge is not an oxidation state: in a salt it's usually smaller, and in an alloy it also counts how the atoms share the space.", "Our own script averages the atoms' charges, and gives any maximum of the density on a bond between two like atoms of a non-metal or metalloid to those atoms.", "Electrons between the atoms, as in an electride, count as an atom's unless the density has a maximum there."], "caution": "The crystal's structure or ground state is in some doubt; see the notes after the results.", "structure": {"cell": {"a": 4.319, "b": 4.999, "c": 8.917}, "sites": [["Y", "1a", 0, 0, 0], ["Y", "1g", 0, 0.5, 0.5], ["Pd", "1d", 0.5, 0, 0.5], ["Pd", "2q", 0, 0, 0.3224], ["Pd", "2r", 0, 0.5, 0.1651], ["Cu", "1f", 0.5, 0.5, 0], ["Cu", "4v", 0.5, 0.2498, 0.2425]], "relaxed_in": "r²SCAN", "starting_structure": "a calculated one from the Alexandria database"}, "values": {"mean_charges_e": {"Y": 1.83, "Pd": -0.65, "Cu": -0.08}, "charges_of_unlike_sites_e": {"Pd1": -0.59, "Pd2": -0.63, "Pd3": -0.69, "Cu1": -0.12, "Cu2": -0.07}, "mean_basin_volumes_Å3": {"Y": 15.3, "Pd": 18.3, "Cu": 14.1}}, "ground_state": {"method": "r²SCAN", "program": "our DFT code", "energy_above_hull_meV_per_atom": 38, "magnetic_order": "none"}, "notes_on_the_results": {"notes": ["The remaining notes are on the crystal's structure and ground state.", "Learned potentials relaxed some other structures of this formula and put them higher, and DFT didn't calculate them, so one may still be lower."]}, "run_times": {"this_property": ["Our DFT code, r²SCAN single point with Bader charges (12 atoms, 448 k-points): 52 s on 4 vCPUs (AMD EPYC)."]}}